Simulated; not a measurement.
{"formula": "Rb2MoSe3", "space_group": "C2/m", "property": "electric field gradients and quadrupole couplings", "method": {"name": "r²SCAN+rVV10", "program": "dft", "known_error": "In our tests on 74 crystals, none a known magnet or with a U, 83 quadrupole couplings lay typically 10% from the measured ones, but small ones can be far off, and in four salts with nearly degenerate d orbitals Fe's Mössbauer splittings were mostly 1.6 to 3 times too large."}, "notes": ["The gradients are for atoms at rest. Vzz is the tensor's principal value of largest size. A coupling is the size of eQVzz/h, for the isotope's tabulated quadrupole moment Q (Stone, IAEA, INDC(NDS)-0833, 2021). A site's number counts its element's sites in the structure's order.", "The gradients are those of the magnetic state, whose order, uneven filling of the orbitals or slight distortion can give a site a gradient or an asymmetry that the structure's symmetry forbids. Where it makes a site's atoms differ, the largest is given. An NQR line leaves out the hyperfine field of that order, which would split it.", "The remaining notes are on the crystal's structure and ground state.", "Without a U, the gap in r²SCAN+rVV10 of a compound with moments on an open d shell can be several times too narrow.", "r²SCAN+rVV10 can choose the wrong magnetic order, or give one to a crystal that really has none."], "caution": "Some of these results are doubtful; see the notes after them.", "values": {"sites": {"Rb1": {"Vzz_1e21_V_per_m2": 2.66, "asymmetry": 0.61, "Vzz_axis": "at 48° to its shortest bond (to Se)", "isotope": "87Rb", "quadrupole_coupling_size_MHz": 8.58, "highest_NQR_line_MHz": 4.55}, "Rb2": {"Vzz_1e21_V_per_m2": 2.25, "asymmetry": 0.24, "Vzz_axis": "at 64° to its shortest bond (to Se)", "isotope": "87Rb", "quadrupole_coupling_size_MHz": 7.28, "highest_NQR_line_MHz": 3.67}, "Mo": {"Vzz_1e21_V_per_m2": -5.57, "asymmetry": 0.37, "isotope": "95Mo", "quadrupole_coupling_size_MHz": 2.97, "highest_NQR_line_MHz": 0.867}, "Se1": {"Vzz_1e21_V_per_m2": -4.48, "asymmetry": 0.91}, "Se2": {"Vzz_1e21_V_per_m2": 5.42, "asymmetry": 0.64}, "Se3": {"Vzz_1e21_V_per_m2": 5.01, "asymmetry": 0.66}}}, "structure": {"cell": {"a": 13.753, "b": 7.239, "c": 9.952, "beta": 124.51}, "sites": [["Rb", "4i", 0.087, 0, 0.3665], ["Rb", "4i", 0.2996, 0, 0.1839], ["Mo", "4i", 0.3938, 0, 0.8356], ["Se", "4g", 0, 0.231, 0], ["Se", "4i", 0.2001, 0, 0.7746], ["Se", "4i", 0.391, 0, 0.5957]], "relaxed_in": "r²SCAN+rVV10", "starting_structure": "a calculated one from the Open Quantum Materials Database"}, "ground_state": {"method": "r²SCAN+rVV10", "program": "dft", "energy_above_hull_meV_per_atom": 42, "magnetic_order": "antiferromagnetic"}, "notes_on_the_results": {"notes": ["Where the asymmetry is near 1, Vzz's sign and axis say little."]}, "run_times": {"this_property": ["r²SCAN+rVV10 single point with electric field gradients (12 atoms, 100 k-points, spin-polarised): 2.0 min on 16 vCPUs (Intel Xeon)."]}}